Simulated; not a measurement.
{"formula": "SrSiO3", "space_group": "Pm-3m", "property": "refractive index and optical absorption", "method": {"name": "r²SCAN by independent particles, moved to HSE06's gap, without excitons, local fields, phonons or spin–orbit coupling", "program": "dft", "known_error": "In our tests on 54 crystals with direct gaps over 1.2 eV, it missed the refractive index measured below the gap by 3% on average, while Abbe numbers were about a quarter too high, and absorption near the edge was often only half the measured."}, "notes": ["The remaining notes are on the crystal's structure and ground state.", "The gap in r²SCAN is typically 20 to 30% too narrow, by our tests."], "caution": "The crystal's structure or ground state is in some doubt; see the notes after the results.", "structure": {"cell": {"a": 3.658}, "sites": [["Sr", "1a", 0, 0, 0], ["Si", "1b", 0.5, 0.5, 0.5], ["O", "3c", 0, 0.5, 0.5]], "relaxed_in": "r²SCAN", "starting_structure": "a calculated one from the Materials Project"}, "values": {"refractive_index_at_long_wavelengths": 1.87, "electronic_permittivity": 3.5, "refractive_index_at_589_nm": 1.89, "abbe_number": 71, "onset_of_direct_absorption_at_1_per_μm_eV": 5.44, "onset_above_band_gap_eV": 0.71, "onset_of_direct_absorption_at_10_per_μm_eV": 8.49, "direct_absorption_at_589_nm_per_μm": 0, "efficiency_of_an_ideal_solar_cell_0.5_μm_thick_by_direct_absorption_percent": 0.0}, "measured": ["Measured on SrSiO3 (monoclinic): refractive index 1.637 (at 589 nm, larger of two listed indices).", "Measured on SrSiO3 (monoclinic): refractive index 1.599 (at 589 nm, smaller of two listed indices)."], "ground_state": {"method": "r²SCAN", "program": "dft", "energy_above_hull_meV_per_atom": 278, "magnetic_order": "none"}, "notes_on_the_results": {"notes": ["Every transition is moved up by 0.94 eV, which makes the least direct gap 5.42 eV, as in HSE06. The band gap in HSE06 is 4.73 eV, and without phonons nothing is absorbed between the two.", "The transition across r²SCAN's least direct gap, at Γ, is allowed: its Kane energy 2|p|²/m is 5.2 eV, as a mean over polarisations. That is summed over the 3 transitions within about 0.03 eV of the lowest.", "Up to 12 eV, the mean ε₂, smoothed, has a peak of 3.9 at 10.7 eV.", "The onsets share the error of HSE06's gap. In our tests on crystals other than halides to which it gave 4 to 6 eV, HSE06 missed 14 measured band gaps by 0.4 eV on average, nearly always too narrow, and 28 edges of absorption by as much, either way.", "The remaining notes are on the crystal's structure and ground state.", "The crystal lies 278 meV per atom above another structure of this formula, a measured one (COD 2006166) in space group C2/c."]}, "run_times": {"this_property": ["HSE06 single point with band energies (5 atoms, 5×5×5 k-mesh, bands at 1 k-point): 4 s on 16 vCPUs (Intel Xeon).", "r²SCAN single point with independent-particle optics, 2 runs (5 atoms, 500 k-points): 4 s (1 k-point for the optics, 14 empty bands) and 9 s (18 empty bands) on 4 vCPUs (Intel Xeon).", "Together these used 1.9 vCPU-minutes."]}}